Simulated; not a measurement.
{"material": "amorphous Sn₅₂Zn₃₅W₁₃ oxide", "family": "amorphous oxide semiconductors", "design": {"base": "Sn", "second": "W", "second_percent": 13, "third": "Zn", "third_percent": 35, "fourth": null, "fourth_percent": 0}, "nominal_atomic_percent": {"O": 64.03, "Sn": 18.71, "W": 4.68, "Zn": 12.59}, "method": "One cell of this glass, which learned potentials quenched from the melt and DFT then relaxed. One cell's values scatter about the glass's. Springs kept the hot anions from pairing. So fast a quench leaves more disorder than a real glass has, and the composition may really crystallise or unmix. VASP then calculated the cells in r²SCAN+rVV10 at one k-point, without spin. A cell counts as relaxed if no force is over 0.15 eV/Å. A learned potential proposes how the ions follow a strain or a field, and directions in which it slides are pinned. That can leave one cell's modulus a fifth too high. The moduli are Voigt's averages, an upper bound. Neighbours are counted within 1.32 times the cation's usual distance to its three nearest anions, and their means are over the cations. The mean bond length averages each kind of bond's median. The formation energy is from the elements' crystals and molecules, whose runs had their own cutoff and k-meshes, with no correction. The electrons' responses are plain r²SCAN's. ε∞ is from our DFT code, by perturbation theory on a 3×3×3 mesh, with the cells as VASP had relaxed them. The ions' part of κ is VASP's, with Born charges from a finite field at one k-point. The spectrum is VASP's, of independent electrons on a 3×3×3 mesh, with the empty bands raised by HSE06's shift. Tauc's line is fitted where α is 30,000 to 200,000 per cm, and no gap is given where it ends well below the cells' lowest transitions. The index is at 633 nm, from our DFT code's ε∞, with that spectrum's dispersion.", "check_against_measurements": {"summary": "Against measurements on dense films and bulk glasses of oxides and oxynitrides, this method's mean error, and its root-mean-square error in a change, were: density 1% low and 5% (45 cases); Young's modulus 18% low and 21% (29 cases); index 1% high and 3% (34 cases); dielectric constant κ 3% low and 37% (76 cases); Tauc gap 13% low and 23% (31 cases, and 1 with no value). Over amorphous materials of all sorts, they were 1% high and 2% for 50 bond lengths, and 1% high and 13% for 53 coordination numbers. No formation energy or thermal conductivity was compared. Those cases had ε∞ from VASP's finite field at one k-point, so the index and κ with our DFT code's ε∞ haven't been compared with measurements.", "properties": {"density": {"bar": "met", "least_change_taken_as_resolved": "12%"}, "Young's modulus": {"bar": "missed, with an error in a change of 21% (23% among films), against a bar of 11% and 64% for predicting no change", "least_change_taken_as_resolved": "26%"}, "refractive index": {"bar": "missed, with an error in a change of 4.1% among films, against a bar of 3.5% and 19% for predicting no change", "least_change_taken_as_resolved": "7%"}, "dielectric constant κ": {"bar": "missed, with an error in a change of 37% (45% among films), against a bar of 15% and 90% for predicting no change", "least_change_taken_as_resolved": "57%"}, "mean bond length": {"bar": "missed, with an error in a change of 2.7% among films, against a bar of 2% and 22% for predicting no change", "least_change_taken_as_resolved": "4%"}, "mean coordination number": {"bar": "missed, with an error in a change of 13% (15% among films), against a bar of 10% and 69% for predicting no change", "least_change_taken_as_resolved": "17%"}}}, "atoms_in_the_cell": {"O": 66, "Sn": 19, "W": 5, "Zn": 13}, "density_g_per_cm3": 6.668, "youngs_modulus_gpa": 118.788, "mean_coordination": 5.459, "mean_bond_length_angstrom": 2.025, "formation_energy_ev_per_atom": -1.816, "static_dielectric_constant": 16.087, "refractive_index": 2.13, "tauc_gap_ev": 3.46, "bulk_modulus_gpa": 109.619, "shear_modulus_gpa": 45.016, "electronic_dielectric_constant": 4.341, "hse06_gap_between_levels_at_gamma_ev": 3.166, "failures": [], "structure_from_the_learned_potential": {"cubic_cell_side_angstrom": 10.849, "positions_angstrom": {"O": [[0.536, 1.543, 6.501], [6.736, 3.052, 1.908], [5.265, 10.309, 8.617], [9.558, 0.575, 2.933], [1.589, 0.938, 1.677], [8.1, 6.147, 5.498], [0.665, 5.781, 3.511], [4.496, 4.865, 1.611], [8.404, 2.439, 4.12], [4.188, 7.923, 9.526], [5.165, 10.073, 0.957], [6.809, 0.513, 3.005], [8.012, 0.837, 0.63], [8.078, 9.175, 1.687], [1.465, 8.425, 5.526], [10.058, 7.638, 6.564], [4.796, 8.07, 6.751], [0.313, 4.821, 0.746], [6.624, 2.625, 7.723], [6.651, 6.387, 8.429], [9.222, 2.765, 6.307], [6.25, 6.032, 3.508], [2.051, 3.144, 7.76], [4.745, 1.484, 5.918], [5.157, 7.686, 1.894], [3.097, 3.022, 0.091], [8.055, 4.422, 10.202], [9.272, 7.156, 9.367], [5.242, 4.15, 10.025], [1.597, 1.015, 9.709], [6.559, 3.842, 5.262], [10.098, 2.569, 9.142], [10.357, 10.529, 0.009], [5.576, 1.61, 10.382], [0.198, 4.649, 5.843], [6.655, 0.069, 6.277], [7.42, 8.521, 7.171], [9.777, 10.35, 5.407], [2.3, 9.376, 10.693], [2.249, 10.355, 7.362], [3.663, 7.377, 4.055], [4.024, 4.926, 4.284], [0.421, 2.586, 3.822], [1.735, 9.123, 2.663], [2.499, 5.798, 6.169], [7.095, 8.798, 10.088], [9.921, 7.866, 3.354], [8.866, 4.802, 3.663], [1.239, 7.905, 8.248], [2.642, 6.624, 1.664], [10.745, 7.65, 0.594], [2.386, 0.354, 4.661], [2.155, 3.825, 2.621], [2.496, 5.373, 9.743], [8.11, 6.41, 1.535], [9.965, 10.214, 8.126], [7.304, 8.587, 4.085], [4.094, 1.756, 8.155], [8.3, 4.718, 7.333], [4.247, 1.866, 2.689], [2.769, 2.88, 5.143], [4.82, 9.812, 4.091], [9.298, 3.0, 1.555], [4.728, 4.554, 7.422], [0.041, 5.287, 8.338], [7.53, 0.488, 8.751]], "Sn": [[10.062, 1.438, 4.908], [8.238, 6.787, 3.559], [6.203, 9.384, 2.512], [2.583, 1.393, 6.664], [2.307, 1.889, 3.263], [8.48, 6.803, 7.519], [3.513, 3.77, 8.985], [2.836, 9.229, 4.304], [8.704, 7.911, 0.268], [6.485, 10.736, 10.435], [0.405, 9.489, 6.866], [0.03, 3.368, 7.514], [6.732, 4.389, 8.731], [0.801, 6.461, 6.848], [4.937, 2.806, 0.961], [1.916, 4.647, 4.582], [5.843, 8.249, 8.526], [2.343, 4.791, 0.808], [0.818, 7.404, 2.359]], "W": [[8.256, 4.145, 5.355], [4.568, 6.176, 2.96], [8.209, 1.675, 2.215], [5.809, 1.039, 7.624], [1.257, 10.837, 0.179]], "Zn": [[0.428, 6.68, 9.768], [7.563, 4.626, 1.18], [5.284, 0.958, 4.131], [2.839, 9.012, 8.691], [10.603, 4.133, 2.597], [4.257, 6.292, 6.69], [9.498, 0.78, 9.376], [9.902, 3.904, 10.469], [3.914, 8.402, 0.534], [6.079, 8.965, 5.586], [9.204, 9.616, 3.526], [4.654, 3.557, 5.681], [8.353, 10.239, 7.114]]}}, "structure_relaxed_by_dft": {"cubic_cell_side_angstrom": 10.816, "positions_angstrom": {"O": [[0.538, 1.517, 6.492], [6.718, 3.048, 1.91], [5.234, 10.267, 8.59], [9.533, 0.593, 2.93], [1.576, 0.941, 1.649], [8.093, 6.114, 5.484], [0.671, 5.783, 3.522], [4.476, 4.828, 1.612], [8.39, 2.45, 4.114], [4.186, 7.851, 9.502], [5.123, 10.035, 0.948], [6.792, 0.517, 2.984], [7.999, 0.854, 0.602], [8.049, 9.195, 1.658], [1.445, 8.391, 5.487], [10.015, 7.631, 6.529], [4.766, 8.064, 6.722], [0.312, 4.844, 0.752], [6.607, 2.62, 7.711], [6.633, 6.361, 8.403], [9.18, 2.725, 6.307], [6.249, 5.988, 3.49], [2.027, 3.149, 7.732], [4.716, 1.46, 5.915], [5.164, 7.646, 1.893], [3.064, 3.006, 0.072], [8.015, 4.392, 10.198], [9.26, 7.138, 9.334], [5.217, 4.142, 10.004], [1.557, 0.974, 9.638], [6.535, 3.832, 5.253], [10.069, 2.554, 9.143], [10.302, 10.428, 0.021], [5.562, 1.6, 10.342], [0.154, 4.62, 5.812], [6.637, 0.083, 6.246], [7.396, 8.5, 7.147], [9.738, 10.309, 5.401], [2.298, 9.325, 10.644], [2.276, 10.306, 7.317], [3.667, 7.359, 4.063], [4.013, 4.908, 4.288], [0.425, 2.584, 3.819], [1.758, 9.115, 2.632], [2.474, 5.761, 6.162], [7.081, 8.768, 10.047], [9.902, 7.859, 3.343], [8.84, 4.795, 3.637], [1.241, 7.883, 8.21], [2.656, 6.61, 1.671], [10.744, 7.635, 0.593], [2.355, 0.347, 4.638], [2.152, 3.818, 2.621], [2.47, 5.382, 9.716], [8.098, 6.439, 1.523], [9.938, 10.177, 8.122], [7.286, 8.563, 4.066], [4.072, 1.762, 8.145], [8.291, 4.69, 7.316], [4.234, 1.853, 2.666], [2.757, 2.859, 5.129], [4.804, 9.796, 4.069], [9.301, 2.99, 1.539], [4.716, 4.552, 7.394], [0.038, 5.269, 8.311], [7.492, 0.484, 8.726]], "Sn": [[10.036, 1.424, 4.896], [8.226, 6.774, 3.551], [6.177, 9.356, 2.5], [2.578, 1.389, 6.654], [2.299, 1.873, 3.245], [8.458, 6.784, 7.498], [3.489, 3.778, 8.945], [2.833, 9.204, 4.298], [8.72, 7.933, 0.254], [6.463, 10.687, 10.414], [0.415, 9.461, 6.859], [0.008, 3.352, 7.506], [6.714, 4.375, 8.715], [0.777, 6.446, 6.814], [4.915, 2.804, 0.946], [1.894, 4.612, 4.58], [5.826, 8.214, 8.494], [2.335, 4.779, 0.813], [0.827, 7.398, 2.364]], "W": [[8.24, 4.119, 5.341], [4.559, 6.147, 2.958], [8.18, 1.69, 2.193], [5.786, 1.034, 7.622], [1.24, 10.772, 0.167]], "Zn": [[0.474, 6.624, 9.758], [7.513, 4.663, 1.202], [5.285, 0.973, 4.124], [2.859, 8.963, 8.646], [10.554, 4.143, 2.601], [4.241, 6.282, 6.61], [9.444, 0.774, 9.371], [9.866, 3.893, 10.467], [3.887, 8.331, 0.542], [6.061, 8.964, 5.569], [9.17, 9.603, 3.498], [4.64, 3.54, 5.665], [8.339, 10.214, 7.074]]}}, "run_times": ["r²SCAN response to a field in our DFT code, 4 runs (97 to 103 atoms): 29 to 33 s each on one H100."]}